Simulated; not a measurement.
{"formula": "SrAu4Ga8Si", "space_group": "P4mm", "property": "Bader charges", "method": {"name": "r²SCAN, with Bader's analysis of the density", "program": "our DFT code", "known_error": "In our tests on over 100 crystals, our DFT code's and VASP's mean charges of an element differed by 0.01 e in the median, and by about 0.3 e at most, in perchlorates, where our DFT code's match a calculation with all the electrons."}, "notes": ["Sites are numbered by element in the order of the structure's list, and are given only where an element's atoms differ by 0.05 e or more.", "A Bader charge is not an oxidation state: in a salt it's usually smaller, and in an alloy it also counts how the atoms share the space.", "Our own script averages the atoms' charges, and gives any maximum of the density on a bond between two like atoms of a non-metal or metalloid to those atoms.", "Electrons between the atoms, as in an electride, count as an atom's unless the density has a maximum there.", "The values leave out spin–orbit coupling."], "structure": {"cell": {"a": 4.389, "c": 14.121}, "sites": [["Sr", "1a", 0, 0, 0], ["Au", "1a", 0, 0, 0.2884], ["Au", "1a", 0, 0, 0.7047], ["Au", "1b", 0.5, 0.5, 0.4946], ["Au", "1b", 0.5, 0.5, 0.9154], ["Ga", "2c", 0.5, 0, 0.1863], ["Ga", "2c", 0.5, 0, 0.3909], ["Ga", "2c", 0.5, 0, 0.602], ["Ga", "2c", 0.5, 0, 0.8107], ["Si", "1b", 0.5, 0.5, 0.0885]], "relaxed_in": "r²SCAN", "starting_structure": "a calculated one, made by putting other elements into a structure from the Materials Project or the Crystallography Open Database and relaxing it with the learned potential PET-OMat"}, "values": {"mean_charges_e": {"Sr": 1.42, "Au": -1.18, "Ga": 0.46, "Si": -0.41}, "charges_of_unlike_sites_e": {"Au1": -1.17, "Au2": -1.15, "Au3": -1.14, "Au4": -1.27, "Ga1": 0.28, "Ga2": 0.59, "Ga3": 0.56, "Ga4": 0.43}, "mean_basin_volumes_Å3": {"Sr": 18.4, "Au": 25.2, "Ga": 16.5, "Si": 21.2}}, "ground_state": {"method": "r²SCAN", "program": "our DFT code", "energy_above_hull_meV_per_atom": 8, "magnetic_order": "none"}, "run_times": {"this_property": ["Our DFT code, r²SCAN single point with Bader charges (14 atoms, 324 k-points): 63 s on 4 vCPUs (AMD EPYC)."]}}